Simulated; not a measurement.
{"formula": "NiAsTe4", "space_group": "P2/m", "property": "one free layer's structure and bands, and the energy to peel it off the crystal", "method": {"name": "r²SCAN+rVV10", "program": "dft", "known_error": "In our tests its exfoliation energies lay within the wide scatter of measurements for three crystals and 35% under the one measurement for a fourth, and of gapless layers only graphene has been compared, whose work function it put 0.3 eV too low."}, "notes": ["Energies are for each Å² that the layer has in the crystal.", "The layer's values leave out spin–orbit coupling.", "The shortest contact between the crystal's layers is Te–Te.", "The layer was relaxed with about 14 Å of vacuum between its images, keeping its symmetry, and wasn't tested for distortions or unstable vibrations. Its cell is converged to about 0.3% by its stress, with any steps made between relaxations in fixed cells.", "The space group and the ground state are the bulk crystal's, as are the sizes of the errors in the later notes, though their warnings about the method hold for the layer too."], "caution": "Some of these results are doubtful; see the notes after them.", "structure": {"free_layer": {"layer_group_in_its_standard_setting": "p2/m11", "cell": {"a": 3.754, "b": 6.518, "gamma": 90.0}, "columns": ["element", "x", "y", "height_Å"], "atoms": [["Ni", 0.0, 0.0, 0.0], ["As", 0.5, 0.5, 0.0], ["Te", 0.0, 0.6967, -1.637], ["Te", 0.5, 0.139, -1.521], ["Te", 0.5, 0.861, 1.521], ["Te", 0.0, 0.3033, 1.637]], "relaxed_in": "r²SCAN+rVV10"}, "bulk_crystal": {"cell": {"a": 6.521, "b": 3.838, "c": 6.615, "beta": 109.41}, "sites": [["Ni", "1a", 0, 0, 0], ["As", "1f", 0, 0.5, 0.5], ["Te", "2m", 0.2637, 0, 0.7797], ["Te", "2n", 0.2388, 0.5, 0.2178]], "relaxed_in": "r²SCAN+rVV10", "starting_structure": "a calculated one from the Alexandria database"}}, "values": {"exfoliation_energy_meV_per_Å2": 23.7, "exfoliation_energy_meV_per_atom": 100, "exfoliation_energy_from_a_better_stacking_meV_per_Å2": 26.7, "layer_band_gap_eV": 0.0, "layer_states_at_fermi_level_per_eV_per_atom": 0.56, "layer_work_function_eV": 4.89, "layer_magnetic_order": "none", "layer_thickness_between_outermost_nuclei_Å": 3.27, "layer_strain_when_freed_percent": {"least": -2.2, "greatest": -1.5}, "layer_spacing_in_the_crystal_Å": 6.15, "shortest_contact_between_layers_Å": 3.47}, "ground_state": {"method": "r²SCAN+rVV10", "program": "dft", "energy_above_hull_meV_per_atom": 100, "magnetic_order": "none"}, "notes_on_the_results": {"notes": ["By an estimate from runs of rigid layers, the crystal would gain 3.0 meV/Å² by sliding its layers to another stacking."]}, "run_times": {"this_property": ["r²SCAN+rVV10 single point, 12 runs (6 atoms): from 11 s (135 k-points, spin-polarised, cell with vacuum) to 83 s (1,485 k-points) on 16 vCPUs, summing to 5.4 min.", "r²SCAN+rVV10 single point, 2 runs (6 atoms, 135 k-points, cell with vacuum): 22 to 30 s each on 4 vCPUs (Intel Xeon).", "r²SCAN+rVV10 relaxation in a fixed cell, 5 runs (6 atoms, 135 k-points, cell with vacuum): from 11 s to 22 s (both of those: 5 steps) on 16 vCPUs, summing to 85 s.", "r²SCAN+rVV10 single point with band energies (6 atoms, 135 k-points, bands at 176 k-points, cell with vacuum): 25 s on 16 vCPUs (Intel Xeon).", "Together these used 2.0 vCPU-hours."]}}